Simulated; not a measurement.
{"formula": "Mn2FeNbO6", "space_group": "R3", "property": "infrared spectrum", "method": {"name": "r²SCAN+U (U = 1.7 eV on Mn and 2.5 eV on Fe), from the harmonic vibrations at Γ and the Born charges, with those charges from Berry phases, and with the electronic permittivity in HSE06", "program": "dft", "known_error": "In our tests of r²SCAN on 200 measured infrared and Raman lines of 41 crystals, half of the frequencies were within 1.6% and nine in ten within 7%, soft ones worst, but no intensity was compared with a measurement; none of those tests was on a magnet."}, "notes": ["In our tests HSE06's electronic permittivity was 5% below the measured one in MnO, and 7 to 25% below PBEsol+U's in four oxides.", "By symmetry, the optical modes are 9A + 9E, seen in both Raman and infrared spectra.", "Only a few kinds of bond are examined in naming a mode's motion, so it may also stretch others.", "The lines are at their harmonic, transverse frequencies. Stability away from Γ wasn't calculated. Intensities are areas, averaged over directions and for a mole of the formula as it's written. A relative one has the largest as 100. Brackets give the direction of the field that is absorbed. Only the main shares of the kinetic energy are given.", "The remaining notes are on the crystal's structure and ground state.", "A non-collinear magnetic order, of which none was calculated, may be lower.", "In our tests on oxides, the gap in r²SCAN with a U missed measured ones by 0.5 eV on average, and was about as often too wide as too narrow.", "r²SCAN+U can choose the wrong magnetic order, or give one to a crystal that really has none."], "values": {"infrared_active_lines": 18, "strongest_line_cm-1": 334, "its_intensity_km_per_mol": 3522, "total_intensity_km_per_mol": 12250, "highest_polar_longitudinal_frequency_cm-1": 771, "lines": [{"frequency_cm-1": 138, "symmetry": "A (∥ c)", "relative_intensity": 0, "raman_active": true, "kinetic_energy": "Mn 82%"}, {"frequency_cm-1": 174, "symmetry": "E (⊥ c)", "relative_intensity": 18, "raman_active": true, "kinetic_energy": "Mn 54%, O 39%"}, {"frequency_cm-1": 186, "symmetry": "A (∥ c)", "relative_intensity": 11, "raman_active": true, "kinetic_energy": "Mn 69%, O 17%"}, {"frequency_cm-1": 201, "symmetry": "E (⊥ c)", "relative_intensity": 0, "raman_active": true, "kinetic_energy": "Mn 38%, Nb 25%, Fe 19%"}, {"frequency_cm-1": 207, "symmetry": "A (∥ c)", "relative_intensity": 47, "raman_active": true, "kinetic_energy": "O 48%, Fe 46%", "motion": "stretches Fe–O"}, {"frequency_cm-1": 225, "symmetry": "E (⊥ c)", "relative_intensity": 26, "raman_active": true, "kinetic_energy": "O 41%, Mn 39%, Fe 18%"}, {"frequency_cm-1": 246, "symmetry": "E (⊥ c)", "relative_intensity": 10, "raman_active": true, "kinetic_energy": "O 70%"}, {"frequency_cm-1": 287, "symmetry": "E (⊥ c)", "relative_intensity": 11, "raman_active": true, "kinetic_energy": "O 45%, Fe 29%, Mn 15%"}, {"frequency_cm-1": 315, "symmetry": "A (∥ c)", "relative_intensity": 5, "raman_active": true, "kinetic_energy": "Nb 48%, Fe 21%, O 17%"}, {"frequency_cm-1": 334, "symmetry": "E (⊥ c)", "relative_intensity": 100, "raman_active": true, "kinetic_energy": "O 83%"}, {"frequency_cm-1": 361, "symmetry": "A (∥ c)", "relative_intensity": 4, "raman_active": true, "kinetic_energy": "O 98%"}, {"frequency_cm-1": 390, "symmetry": "A (∥ c)", "relative_intensity": 0, "raman_active": true, "kinetic_energy": "O 95%"}, {"frequency_cm-1": 427, "symmetry": "E (⊥ c)", "relative_intensity": 16, "raman_active": true, "kinetic_energy": "O 95%"}, {"frequency_cm-1": 473, "symmetry": "A (∥ c)", "relative_intensity": 0, "raman_active": true, "kinetic_energy": "O 100%"}, {"frequency_cm-1": 526, "symmetry": "E (⊥ c)", "relative_intensity": 23, "raman_active": true, "kinetic_energy": "O 92%", "motion": "stretches Fe–O"}, {"frequency_cm-1": 543, "symmetry": "A (∥ c)", "relative_intensity": 31, "raman_active": true, "kinetic_energy": "O 96%", "motion": "stretches Nb–O and Fe–O"}, {"frequency_cm-1": 579, "symmetry": "E (⊥ c)", "relative_intensity": 42, "raman_active": true, "kinetic_energy": "O 90%", "motion": "stretches Nb–O"}, {"frequency_cm-1": 756, "symmetry": "A (∥ c)", "relative_intensity": 2, "raman_active": true, "kinetic_energy": "O 99%", "motion": "stretches Nb–O and Fe–O"}]}, "structure": {"cell": {"a": 5.263, "c": 13.979}, "sites": [["Mn", "3a", 0, 0, 0], ["Mn", "3a", 0, 0, 0.4939], ["Fe", "3a", 0, 0, 0.719], ["Nb", "3a", 0, 0, 0.2156], ["O", "9b", 0.0491, 0.3416, 0.2804], ["O", "9b", 0.0529, 0.7011, 0.7816]], "relaxed_in": "r²SCAN+U (U = 1.7 eV on Mn and 2.5 eV on Fe)", "starting_structure": "a calculated one from the Materials Project"}, "ground_state": {"method": "r²SCAN+U", "program": "dft", "energy_above_hull_meV_per_atom": 36, "magnetic_order": "antiferromagnetic"}, "notes_on_the_results": {"notes": ["The Born charges, as means over directions and each element's atoms, are 2.42 for Mn, 4.24 for Fe, 6.82 for Nb and −2.65 for O. A line's dipole needn't follow from the mean Born charges, since their principal values run from −4.42 to −1.62 for O."]}, "run_times": {"this_property": ["r²SCAN+U finite-difference Γ-point phonons with their ground state (20 atoms, 64 k-points, spin-polarised): 3.1 min on 16 vCPUs (AMD EPYC).", "r²SCAN+U single point with Berry-phase polarisation, 21 runs (20 atoms, 6×6×6 k-mesh, spin-polarised): 17 to 90 s each on 16 vCPUs, summing to 16 min.", "HSE06 single point (20 atoms, 25 k-points, spin-polarised): 24 s on 16 vCPUs (Intel Xeon).", "HSE06 DFPT permittivity and Born charges with their ground state (20 atoms, 25 k-points, further k-points of its own for the field's response, spin-polarised): 1.7 min on 32 vCPUs (Intel Xeon).", "Together these used 6.1 vCPU-hours."]}}